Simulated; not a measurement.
{"formula": "Hf2AgAu3", "space_group": "P4mm", "property": "magnetic ground state among collinear orders", "method": {"name": "r²SCAN", "program": "dft", "known_error": "On metals with no moment on V to Ni or in an f shell in our tests, it told rightly whether a magnet has a net moment or is an antiferromagnet in 4 of 7, gave moments to 7 of 18 that have no magnetic order, and made weak magnets' moments several times too large. Its competing phases and elements may have used any of our builds. Put on one zero, their energies agreed within 0.13 meV per atom in nine of ten, but about one magnetic run in fifty ended in another state."}, "notes": ["The moments are spins alone, and a site's is that within a sphere whose radius is about 0.4 of its atom's shortest bond.", "A label such as Hf1 counts that element's sites, in the structure's order.", "The values with spin–orbit coupling rest on a further run, with no atom moved and the spins started along c. All the others leave it out."], "caution": "Some of these results are doubtful; see the notes after them.", "values": {"magnetic_order": "antiferromagnetic", "kind_of_order_is_decided_in_this_method": false, "net_moment_μB_per_formula_unit": 0.0, "site_moments_μB": {"Hf1": [0.12, -0.12], "Hf2": [0.16, -0.16]}, "with_spin_orbit": {"sizes_of_spin_moments_μB": {"Hf": 0.14}}, "without_it_on_the_same_k_points": {"sizes_of_spin_moments_μB": {"Hf": 0.15}}, "list_of_orders": [{"order": "parallel spins on Hf2 with Hf1 opposed", "energy_meV_per_magnetic_atom": -2.6}, {"order": "the ground state's order (spins opposed in all of the Hf2–Hf2 pairs at 8.77 Å)", "energy_meV_per_magnetic_atom": -1.5}, {"order": "parallel spins", "energy_meV_per_magnetic_atom": 0}, {"order": "no moments", "energy_meV_per_magnetic_atom": 8.7}]}, "structure": {"cell": {"a": 3.545, "c": 8.769}, "sites": [["Hf", "1a", 0, 0, 0], ["Hf", "1b", 0.5, 0.5, 0.4937], ["Ag", "1a", 0, 0, 0.6693], ["Au", "1a", 0, 0, 0.3336], ["Au", "1b", 0.5, 0.5, 0.1642], ["Au", "1b", 0.5, 0.5, 0.8272]], "relaxed_in": "r²SCAN", "starting_structure": "a calculated one from the Open Quantum Materials Database"}, "ground_state": {"method": "r²SCAN", "program": "dft", "energy_above_hull_meV_per_atom": 42}, "notes_on_the_results": {"notes": ["By their coarse meshes of k-points, the list's energies can be several meV off.", "The magnetic order is undecided, since the lowest states are too close to rank with confidence. One of them has a net moment of 0.4 μB per formula unit, and the values are for another. Spins are parallel out to 5.01 Å, and opposed in all of the Hf1–Hf2 pairs at 5.10 Å and in none at 7.08 Å. The spins form (001) layers 4.4 Å apart, two up and two down. DFT often gives a metal weak moments that the real one lacks, so this one's may not be real.", "This is the lowest state found from seven collinear starts. The list's distances and energies, per Hf, are from rougher runs with fewer k-points, on the structure relaxed from parallel spins. With the full k-points, and relaxed only where that promised a gain, this state lies 3.1 meV per Hf below the state that is the list's zero. Relaxing this order promised next to no gain, so its structure is the one to which the parallel start relaxed."]}}